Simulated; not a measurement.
{"formula": "Sr3Ru(CN)3", "space_group": "P6_3/m", "property": "magnetic moments under pressure", "method": {"name": "r²SCAN, from cells of slightly less and more volume with the shape and atoms relaxed, at 0 K", "program": "dft", "known_error": "In our tests of r²SCAN on three strongly magnetic metals, the net moment's fall with pressure was within 12% of the measured one in two of them, but three times too small in YFe₂, and in 29 crystals whose d ln m/d ln V was 1 or more, another meta-GGA found no magnetic order in half, and typically differed by a factor of two in the rest."}, "notes": ["The remaining notes are on the crystal's structure and ground state.", "Without a U, r²SCAN can turn an insulating salt or complex with moments into a metal.", "r²SCAN can give a metal moments that are too large, or that the real one lacks, and can choose the wrong order."], "caution": "The crystal's structure or ground state is in some doubt; see the notes after the results.", "values": {"log_moment_slope_with_log_volume": 0.26, "hydrostatic_bulk_modulus_GPa": 62.0}, "structure": {"cell": {"a": 8.905, "c": 5.43}, "sites": [["Sr", "6h", 0.3666, 0.0682, 0.25], ["Ru", "2c", "1/3", "2/3", 0.25], ["C", "6h", 0.1415, 0.7038, 0.25], ["N", "6h", 0.0266, 0.7426, 0.25]], "relaxed_in": "r²SCAN", "starting_structure": "a guess, made by putting other elements into another crystal's structure, and relaxing or resizing it with learned potentials"}, "ground_state": {"method": "r²SCAN", "program": "dft", "energy_above_hull_meV_per_atom": 0, "magnetic_order": "ferromagnetic", "kind_of_order_is_decided_in_this_method": false}, "notes_on_the_results": {"notes": ["With 2% less and more volume (steps of 0.02 in ln V), and the shape and atoms relaxed, in the same magnetic order, the pressure changes by +1.29 and −1.19 GPa, which is a bulk modulus of 62.0 GPa. Each 1% of volume changes a by 0.31% and c by 0.38%.", "The integral of the spin density's size, which is 0.13 μB per atom, changes by −0.57% when squeezed and by +0.47% when stretched, so d ln m/d ln V is 0.26. The net moment changes by −0.003 and +0.002 μB per formula unit.", "The remaining notes are on the crystal's structure and ground state.", "The magnetic order is undecided, since a rougher run with opposed spins, which are slight within the atomic spheres, ended near or below parallel spins and wasn't followed up."]}, "run_times": {"this_property": ["r²SCAN relaxation in a fixed cell, 5 runs (20 atoms, 324 k-points, spin-polarised): from 29 s (4 steps) to 83 s (3 steps) on 16 vCPUs, summing to 4.4 min."]}}